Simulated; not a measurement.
{"formula": "RbK3ZnSb2", "space_group": "P6_3/mmc", "property": "relaxed structure and formation energy", "method": {"name": "r²SCAN+rVV10", "program": "dft"}, "notes": ["A learned potential took the relaxation's first steps, and DFT finished it. No distortion of lower symmetry was looked for, except any that an order of spins or orbitals brings, so the crystal may be unstable against one.", "The values with spin–orbit coupling rest on a further run, with no atom moved. All the others leave it out.", "The hull is built from a list of measured and predicted phases of these elements, in the same method. Most of those were relaxed by a learned potential and then loosely by DFT, which in a few left the potential's cell as it was.", "A label such as K1 counts that element's sites, in the structure's order.", "The formation energy is relative to bcc Rb, bcc K, hcp Zn and rhombohedral Sb.", "The gap in r²SCAN+rVV10 is typically 20 to 30% too narrow, by our tests.", "With spin–orbit coupling a gap in r²SCAN+rVV10 is usually too narrow, so it needn't be nearer the real one than the gap without."], "structure": {"cell": {"a": 6.052, "c": 17.306}, "sites": [["Rb", "2b", 0, 0, 0.25], ["K", "2a", 0, 0, 0], ["K", "4f", "1/3", "2/3", 0.5976], ["Zn", "2c", "1/3", "2/3", 0.25], ["Sb", "4f", "1/3", "2/3", 0.1075]], "relaxed_in": "r²SCAN+rVV10", "before_relaxation": {"source": "a calculated one, made by putting other elements into a structure from the Materials Project or the Crystallography Open Database and relaxing it with the learned potential PET-OMat", "space_group": "C222_1", "cell": {"a": 6.216, "b": 10.607, "c": 17.579}, "sites": [["Rb", "4b", 0, 0.0023, 0.25], ["K", "4a", 0.9377, 0, 0], ["K", "8c", 0.0528, 0.3356, 0.4026], ["Zn", "4b", 0, 0.668, 0.25], ["Sb", "8c", 0.0578, 0.3293, 0.609]]}}, "values": {"formation_energy_eV_per_atom": -0.554, "energy_above_hull_meV_per_atom": 1, "cohesive_energy_eV_per_atom": 2.11, "band_gap_eV": 1.41, "gap_is_direct": true, "least_direct_gap_eV": 1.41, "density_g_per_cm3": 3.1, "volume_Å3_per_atom": 39.21, "magnetic_order": "none", "formation_energy_with_spin_orbit_eV_per_atom": -0.554, "band_gap_with_spin_orbit_eV": 1.26, "least_direct_gap_with_spin_orbit_eV": 1.26, "dimensions_of_bonding": 3, "is_polar": false, "nearest_neighbours_Å": {"Zn–Sb": 2.47, "Rb–Zn": 3.49, "K–Sb": 3.5, "K–K": 3.88}, "neighbours": {"Rb": "3 Zn at 3.49 Å, 6 Sb at 4.28 Å and 8 K (2 at 4.33 and 6 at 4.38 Å)", "K1": "6 K at 3.88 Å, 6 Sb at 3.96 Å and 2 Rb at 4.33 Å", "K2": "4 Sb (3 at 3.50 and 1 at 3.55 Å), 3 K at 3.88 Å, 3 Rb at 4.38 Å and 3 Zn at 4.38 Å", "Zn": "2 Sb at 2.47 Å (180° apart) and 3 Rb at 3.49 Å", "Sb": "1 Zn at 2.47 Å and 7 K (3 at 3.50, 1 at 3.55 and 3 at 3.96 Å)"}, "lowest_mixture_of_other_formulas": [{"formula": "Rb3K5Zn2Sb4", "space_group": "C2", "share_of_atoms": 0.667, "formation_energy_eV_per_atom": -0.559, "structure_is_from": "our own calculations"}, {"formula": "K4ZnSb2", "space_group": "C222_1", "share_of_atoms": 0.333, "formation_energy_eV_per_atom": -0.547, "structure_is_by_analogy": true}], "energy_above_that_mixture_meV_per_atom": 1}, "notes_on_the_results": {"notes": ["The crystal's relaxation began in space group C222_1 with 14 atoms in the primitive cell, and ended within 0.03 Å of the higher symmetry of space group P6_3/mmc.", "Another structure of this formula, one from our own calculations in space group P3m1, lies 1 meV per atom above the crystal, which counts as a tie, and has nearly the same volume.", "No moments survive from a start with parallel spins.", "The band gap is direct, at Γ."], "on_the_method": {"known_error": "On compounds with a large volume per atom in our tests, it missed measured formation enthalpies by 0.06 eV per atom and volumes by 1.7% on average. Its competing phases and elements may have used any of our builds. Put on one zero, their energies agreed within 0.13 meV per atom in nine of ten, but about one magnetic run in fifty ended in another state."}}, "run_times": {"relaxation_and_ground_state": ["The learned potential PET-MAD, first guess at the structure, which DFT may not use (14 atoms): 12 s on 4 vCPUs (Intel Xeon).", "r²SCAN+rVV10 single point, 2 runs (14 atoms): 19 s (24 k-points, spin-polarised) and 24 s (12 k-points) on 4 vCPUs.", "r²SCAN+rVV10 relaxation, 3 runs (14 atoms): from 7 s (24 k-points, 2 steps) to 34 s (24 k-points, 8 steps) on 16 vCPUs, summing to 64 s.", "r²SCAN+rVV10 single point with band energies, 2 runs (14 atoms, 24 k-points): 16 s (bands at 28 k-points) and 17 s (bands at 20 k-points) on 16 vCPUs (Intel Xeon).", "r²SCAN+rVV10+SOC single point with band energies, 2 runs (14 atoms, 12 k-points): 32 s (bands at 8 k-points) and 59 s (with a search for the band edges over many further k-points) on 16 vCPUs (Intel Xeon).", "Together these used 54 vCPU-minutes."]}}